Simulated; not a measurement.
{"formula": "GaSbO3", "space_group": "R-3", "property": "spin–orbit splittings at the band edges", "method": {"name": "r²SCAN with spin–orbit coupling", "program": "dft", "known_error": "In our tests on 11 semiconductors with no atom heavier than tellurium, r²SCAN's split-off energies were typically 5% under the measured ones (in Carrier and Wei, arXiv:cond-mat/0403409), while its gaps are usually too narrow, and its spin splittings have had only one test against measurement (Sakano et al., arXiv:1205.3005)."}, "notes": ["The bands, and so the gap, were made self-consistent with spin–orbit coupling, with no atom moved.", "The crystal has an inversion, which with time reversal keeps every level twofold, so no band's spins are split.", "Coordinates of k are in the reciprocal axes of the conventional cell.", "The remaining notes are on the crystal's structure and ground state.", "The gap in r²SCAN+rVV10 is typically 20 to 30% too narrow, by our tests."], "structure": {"cell": {"a": 5.007, "c": 20.246}, "sites": [["Ga", "6c", 0, 0, 0.1667], ["Sb", "6c", 0, 0, 0.3995], ["O", "18f", 0.0004, 0.3464, 0.5537]], "relaxed_in": "r²SCAN+rVV10", "starting_structure": "a calculated one from the Open Quantum Materials Database"}, "values": {"r²SCAN_gap_without_the_coupling_eV": 3.36, "r²SCAN_gap_with_the_coupling_eV": 3.35, "valence_top_at": "Γ", "conduction_bottom_at": "near k = (0.32, 0.27, 0.46)", "valence_spin_splitting_meV": 0, "valence_spin_splitting_coefficient_α_eV_Å": 0, "conduction_spin_splitting_meV": 0, "conduction_spin_splitting_coefficient_α_eV_Å": 0}, "ground_state": {"method": "r²SCAN+rVV10", "program": "dft", "energy_above_hull_meV_per_atom": 23, "magnetic_order": "none"}, "notes_on_the_results": {"notes": ["Without the coupling, neither edge is a threefold level that lies clear of the other bands, so no split-off energy is given."]}, "run_times": {"this_property": ["r²SCAN single point, 2 runs (10 atoms): 9 s (81 k-points) and 15 s (320 k-points) on 4 vCPUs (AMD EPYC).", "r²SCAN single point with band energies, 4 runs (10 atoms, 81 k-points): from 7 s (bands at 15 k-points) to 14 s (bands at 68 k-points) on 4 vCPUs (AMD EPYC), summing to 40 s.", "r²SCAN+SOC single point with band energies (10 atoms, 81 k-points, with a search for the band edges over many further k-points): 9 s on 16 vCPUs (AMD EPYC).", "Together these used 6.7 vCPU-minutes."]}}